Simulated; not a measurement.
{"formula": "Mo5CoRh6", "space_group": "Immm", "property": "magnetic ground state among collinear orders", "method": {"name": "r²SCAN", "program": "dft", "known_error": "On metals of V to Ni other than oxides and halides in our tests, it told rightly whether a magnet has a net moment or is an antiferromagnet in 82 of 96, made strong magnets' net moments 14% too large on average, and gave moments to 13 of 22 that have no magnetic order. Its competing phases and elements may have used any of our builds. Put on one zero, their energies agreed within 0.13 meV per atom in nine of ten, but about one magnetic run in fifty ended in another state."}, "notes": ["The moments are spins alone, and a site's is that within a sphere whose radius is about 0.4 of its atom's shortest bond.", "A label such as Mo1 counts that element's sites, in the structure's order.", "The polarisation is averaged over about 0.1 eV.", "Moments that are too large can reverse the polarisation's sign, as they do in iron.", "r²SCAN puts the magnetic metals Cr, Fe and Co too low in energy beside many of their compounds, so one that has been made can seem unstable, most of all where that element is among its competing phases.", "In our tests r²SCAN made most magnetic metals' net moments too large, a few by over half. A weak moment can be several times too large, and even a large one may not be real."], "caution": "Some of these results are doubtful; see the notes after them.", "values": {"magnetic_order": "ferromagnetic", "kind_of_order_is_decided_in_this_method": false, "net_moment_μB_per_formula_unit": 1.87, "magnetisation_T": 0.13, "site_moments_μB": {"Mo1": 0.03, "Mo2": -0.06, "Co": 1.89, "Rh1": 0.08}, "spin_polarisation_at_fermi_level_percent": 3, "list_of_orders": [{"order": "spins opposed in none of the Co–Co pairs at 3.83 Å and all at 7.20 Å", "energy_meV_per_magnetic_atom": -1.6}, {"order": "parallel spins", "energy_meV_per_magnetic_atom": 0}, {"order": "spins opposed in none of the Co–Co pairs at 3.83 Å and half at 7.20 Å", "energy_meV_per_magnetic_atom": 13.8}, {"order": "spins opposed in all of the Co–Co pairs at 3.83 Å and half at 7.20 Å", "energy_meV_per_magnetic_atom": 15.2}]}, "structure": {"cell": {"a": 3.838, "b": 7.694, "c": 11.527}, "sites": [["Mo", "2a", 0, 0, 0], ["Mo", "4i", 0, 0, 0.334], ["Mo", "4j", 0.5, 0, 0.1655], ["Co", "2d", 0.5, 0, 0.5], ["Rh", "4h", 0, 0.2428, 0.5], ["Rh", "8l", 0, 0.2513, 0.1667]], "relaxed_in": "r²SCAN", "starting_structure": "a calculated one from the Alexandria database"}, "ground_state": {"method": "r²SCAN", "program": "dft", "energy_above_hull_meV_per_atom": 60}, "notes_on_the_results": {"notes": ["By their coarse meshes of k-points, the list's energies can be several meV off.", "The magnetic order is undecided, since the lowest states are too close to rank with confidence. One of them has opposed spins and no net moment, and the values are for another.", "This is the lowest state found from six collinear starts. The list's distances and energies, per Co, are from rougher runs with fewer k-points, on the structure relaxed from parallel spins. With the two compared states relaxed and with the full k-points, the best other state lies 2.0 meV per Co higher. The list leaves out further states, from +17.9 up."]}}